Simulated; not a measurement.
{"formula": "RhAsO4", "space_group": "Cmmm", "property": "electric field gradients and quadrupole couplings", "method": {"name": "r²SCAN", "program": "dft", "known_error": "In our tests on 74 crystals, 83 quadrupole couplings of various elements lay typically 10% from the measured ones, and within 25% four times in five, though small ones can be far off."}, "notes": ["The gradients are for atoms at rest. Vzz is the tensor's principal value of largest size. A coupling is the size of eQVzz/h, for the isotope's tabulated quadrupole moment Q (Stone, IAEA, INDC(NDS)-0833, 2021). A site's number counts its element's sites in the structure's order."], "caution": "Some of these results are doubtful; see the notes after them.", "structure": {"cell": {"a": 6.212, "b": 6.402, "c": 2.991}, "sites": [["Rh", "2a", 0, 0, 0], ["As", "2c", 0.5, 0, 0.5], ["O", "4h", 0.2116, 0, 0.5], ["O", "4i", 0, 0.3163, 0]], "relaxed_in": "r²SCAN", "starting_structure": "a calculated one from the Materials Project"}, "values": {"sites": {"Rh": {"Vzz_1e21_V_per_m2": 2.42, "asymmetry": 0.09}, "As": {"Vzz_1e21_V_per_m2": -9.04, "asymmetry": 0.32, "Vzz_axis": "along a (towards a neighbouring O)", "isotope": "75As", "quadrupole_coupling_size_MHz": 68.0, "highest_NQR_line_MHz": 34.6}, "O1": {"Vzz_1e21_V_per_m2": -16.1, "asymmetry": 0.72, "isotope": "17O", "quadrupole_coupling_size_MHz": 9.97, "highest_NQR_line_MHz": 2.76}, "O2": {"Vzz_1e21_V_per_m2": -17.3, "asymmetry": 0.29, "isotope": "17O", "quadrupole_coupling_size_MHz": 10.7, "highest_NQR_line_MHz": 3.16}}}, "ground_state": {"method": "r²SCAN", "program": "dft", "energy_above_hull_meV_per_atom": 36, "magnetic_order": "none"}, "notes_on_the_results": {"notes": ["By Löwdin's projections, As's p orbital along the axis of Vzz holds 0.66 electrons, and the two across it 0.65 each on average. These counts move charge from anions to cations, so they compare only between sites with like neighbours, and to about 0.03 electron. In our tests an imbalance of under 0.2 electron followed the gradient poorly.", "At Rh, O1 and O2, a coarser mesh of k-points may change the gradient by up to a quarter, or by 0.04 × 10²¹ V/m² where it is small.", "The remaining notes are on the crystal's structure and ground state.", "The crystal lies 36 meV per atom above another structure of this formula, one from our own calculations in space group Fdd2.", "The ground state's bands, in r²SCAN, touch or overlap only slightly, and that functional can close a real gap."]}, "run_times": {"this_property": ["r²SCAN single point with electric field gradients (6 atoms, 6,480 k-points): 10 s on 16 vCPUs (AMD EPYC).", "r²SCAN single point with electric field gradients (6 atoms, 2,940 k-points): 15 s on 4 vCPUs (AMD EPYC).", "r²SCAN single point (6 atoms, 1,408 k-points): 10 s on 4 vCPUs (AMD EPYC).", "Together these used 4.3 vCPU-minutes."]}}